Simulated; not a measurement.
{"material": "Fm-3m AcH₂(111) on Pnma Ni₂Si(101)", "family": "joints between two conductors", "design": {"substrate": "Ni2Si", "film": "AcH2", "fit": 1}, "method": "One abrupt interface between two stoichiometric slabs in vacuum, at 0 K, with the film strained to the substrate. Indices are on the axes of each space group's standard setting. Each crystal was relaxed beforehand in r²SCAN+rVV10 in VASP. The learned potential PET-MAD ranked its faces and endings, and with D3 chose the arrangement, and but for magnetic metals and some other magnets set the film's thinning and inner displacements and each slab's far face, which DFT holds as they are. r²SCAN+rVV10 in our DFT code (PAW, 480 eV, dipole correction) relaxed up to 6 Å on each side of the interface, and the same atoms of each slab alone, for up to three pairs of endings. The values are those of the pair with the highest work of separation less the cost of its two cuts, which is the potential's less what the bare slabs gain in DFT.", "check_against_measurements": {"summary": "The works were compared with published values for 30 pairs. The 6 pairs of solid elements, whose values rest on estimated surface energies, were 0.27 J/m² off (root mean square), but the 24 of a metal on a carbide, nitride or boride, mostly measured as liquid drops and then raised by 28% (the median by which the solid metals' calculated surface energies exceed their liquids' measured surface tensions), were 1.3 J/m² too high on average, and their differences hardly beat predicting none (1.15 against 1.26 J/m²). The work functions of 41 faces, nearly all of elements, were 0.31 eV off, and 0.11 eV too low on average. Works between other compounds, and the distance, are unchecked. About a fifth of the library was added after this comparison: most of its magnets, ordered alloys and semimetals, every crystal of over 24 atoms, and those with Pr, Nd or a noble gas.", "properties": {"work of separation": {"bar": "missed, with an error in a change of 1.18 J/m², against a bar of 0.45 and 1.44 for predicting no change", "least_change_taken_as_resolved": "1.45 J/m²"}, "contact potential": {"bar": "missed, with an error in a change of 0.41 eV, against a bar of 0.30 and 0.82 for predicting no change", "least_change_taken_as_resolved": "0.45 eV"}}}, "warnings": ["Nothing tests how far the two crystals would react in time, or whether this interface could be grown. Other faces, endings or oxygen contents can give very different values."], "caution": "Some of these results are doubtful; see the notes after them.", "substrate": {"formula": "Ni2Si", "space_group": "Pnma", "lattice_lengths_A": [4.913, 3.698, 6.996], "face": "(101)", "cells_in_the_ending": 1, "outer_planes_before_relaxing": "NiSi, Ni₂ at 0.5 Å, NiSi at 1.0 Å, NiSi at 2.1 Å", "on_the_relaxed_bare_face": "each element's outermost atom lies at a depth of 0.0 Å for Ni and 0.2 Å for Si", "bare_work_function_eV": 4.97}, "film": {"formula": "AcH2", "space_group": "Fm-3m", "lattice_lengths_A": [5.901, 5.901, 5.901], "face": "(111)", "cells_in_the_ending": 1, "outer_planes_before_relaxing": "H, Ac at 0.9 Å, H at 1.7 Å", "on_the_relaxed_bare_face": "each element's outermost atom lies at a depth of 0.0 Å for H and 0.9 Å for Ac", "note": "The lattice lengths are the unstrained crystal's, and the bare levels the strained film's.", "bare_work_function_eV": 2.22}, "fit": "4 cells of AcH₂(111) on 2 of Ni₂Si(101), with [1-21] along [010], in 63.2 Å² and 120 atoms; the film is strained by +2.4% and +2.3% in the plane and −0.9% along its normal", "values": {"work_of_separation_J_per_m2": 2.38, "shortest_distance_across_A": 1.59, "contact_potential_eV": -2.76}, "standard_errors": {}, "definitions": {"work_of_separation_J_per_m2": "The energy to part the interface into two relaxed slabs, with the film still strained.", "shortest_distance_across_A": "The shortest distance between an atom of the substrate and one of the film.", "contact_potential_eV": "The film's work function less the substrate's, on the bare faces that join."}, "search": ["the learned potential PET-MAD, with D3's dispersion, relaxed 30 placings of 3 pairs of endings, and has a work of separation of 2.58 J/m² for this one", "Ni₂Si ends, before relaxing and in one cell of its face, in NiSi, Ni₂ at 0.5 Å, NiSi at 1.0 Å, NiSi at 2.1 Å", "AcH₂ ends, before relaxing and in one cell of its face, in H, Ac at 0.9 Å, H at 1.7 Å"], "other_endings": ["in the same DFT with Ni₂Si ending in Ni₂Si, NiSi at 0.8 Å, NiSi at 1.8 Å, Ni₂Si at 2.4 Å, which ranks 0.38 J/m² behind: contact potential −2.56 eV and work of separation 2.18 J/m², with a bare work function of 4.78 eV for Ni₂Si and H–Ni nearest across (its joined cell's furthest atom, of H, moved 1.69 Å; less sure, for a rearranged joined cell)"], "bonding": "shortest distance across 1.59 Å (H–Ni, the film's atom first); contacts within 1.17 times their covalent radii and 0.7 Å of both atoms' shortest: H–Ni 4.7 per nm² at 1.59–1.67 Å, Ac–Ni 9.5 per nm² at 2.84–3.59 Å, Ac–Si 4.7 per nm² at 2.99–3.27 Å", "structure": {"cell_A": [[7.396, 0.0, 0.0], [0.0, 8.549, 0.0], [0.0, 0.0, 38.4]], "symbols": "Ni Si Ni Ni Ni Si Si Ni Ni Ni Si Ni Ni Si Ni Ni Ni Si Si Ni Ni Ni Si Ni Ni Si Ni Ni Ni Si Si Ni Ni Ni Si Ni Ni Si Ni Ni Ni Si Si Ni Ni Ni Si Ni Ni Si Ni Ni Ni Si Si Ni Ni Ni Si Ni Ni Si Ni Ni Ni Si Si Ni Ni Ni Si Ni H Ac H H Ac H H Ac H H Ac H H Ac H H Ac H H Ac H H Ac H H Ac H H Ac H H Ac H H Ac H H Ac H H Ac H H Ac H H Ac H", "substrate_atoms": 72, "positions_from_the_learned_potential_A": [[0.93, 1.71, 7.37], [2.77, 5.54, 7.59], [0.92, 6.78, 7.75], [2.78, 0.12, 7.69], [0.93, 4.25, 8.0], [2.78, 2.72, 8.08], [0.93, 0.13, 9.02], [2.77, 6.99, 9.48], [0.93, 2.46, 9.72], [2.77, 4.33, 9.77], [0.93, 5.68, 9.92], [2.77, 0.79, 10.26], [0.92, 7.66, 11.13], [2.77, 2.74, 11.43], [0.92, 4.09, 11.62], [2.77, 6.0, 11.7], [0.92, 1.49, 12.04], [2.77, 8.34, 12.3], [0.93, 5.93, 13.05], [2.78, 4.17, 13.35], [0.92, 8.22, 13.68], [2.78, 1.57, 13.76], [0.92, 2.92, 13.88], [2.79, 6.54, 14.26], [0.93, 4.85, 15.06], [2.77, 8.53, 15.44], [0.91, 1.36, 15.57], [2.76, 3.22, 15.67], [0.94, 7.15, 15.84], [2.82, 5.52, 16.38], [0.91, 3.04, 17.21], [2.77, 1.4, 17.36], [0.95, 5.47, 17.56], [2.78, 7.34, 17.95], [0.93, 0.07, 17.47], [2.77, 3.78, 18.17], [4.62, 1.71, 7.37], [6.47, 5.54, 7.59], [4.62, 6.78, 7.75], [6.47, 0.12, 7.69], [4.62, 4.25, 8.0], [6.47, 2.72, 8.08], [4.62, 0.13, 9.02], [6.47, 6.99, 9.48], [4.62, 2.46, 9.72], [6.47, 4.33, 9.77], [4.62, 5.68, 9.92], [6.47, 0.79, 10.26], [4.62, 7.66, 11.13], [6.47, 2.74, 11.43], [4.62, 4.09, 11.62], [6.47, 6.0, 11.7], [4.62, 1.49, 12.04], [6.47, 8.34, 12.3], [4.62, 5.92, 13.04], [6.46, 4.17, 13.35], [4.62, 8.22, 13.71], [6.47, 1.57, 13.77], [4.62, 2.91, 13.93], [6.45, 6.55, 14.24], [4.62, 4.86, 15.1], [6.47, 8.52, 15.46], [4.65, 1.33, 15.63], [6.5, 3.24, 15.69], [4.58, 7.22, 15.99], [6.44, 5.53, 16.33], [4.65, 3.15, 17.07], [6.51, 1.48, 17.53], [4.61, 5.48, 17.75], [6.48, 7.4, 17.67], [4.62, 0.2, 17.72], [6.51, 3.98, 18.18], [3.8, 0.83, 31.03], [1.34, 0.83, 30.3], [2.57, 2.97, 29.52], [1.34, 0.82, 27.81], [2.57, 2.96, 26.94], [3.8, 0.82, 26.19], [2.56, 2.96, 24.45], [3.82, 0.81, 23.63], [1.37, 0.83, 22.86], [3.64, 0.7, 21.11], [1.26, 0.97, 20.29], [2.58, 3.14, 19.64], [3.8, 5.1, 31.03], [1.34, 5.1, 30.3], [2.57, 7.24, 29.52], [1.34, 5.1, 27.81], [2.57, 7.24, 26.94], [3.8, 5.1, 26.19], [2.56, 7.23, 24.45], [3.79, 5.09, 23.68], [1.32, 5.1, 22.92], [3.8, 5.03, 21.19], [1.32, 5.18, 20.34], [2.58, 7.29, 19.58], [0.1, 2.97, 31.03], [5.03, 2.97, 30.3], [6.26, 5.11, 29.52], [5.03, 2.96, 27.81], [6.27, 5.1, 26.94], [0.11, 2.96, 26.19], [6.26, 5.09, 24.45], [0.11, 2.96, 23.68], [5.03, 2.98, 22.86], [0.13, 3.04, 21.19], [4.94, 2.76, 20.29], [6.23, 4.79, 19.54], [0.1, 7.24, 31.03], [5.03, 7.24, 30.3], [6.26, 0.83, 29.52], [5.03, 7.24, 27.81], [6.27, 0.82, 26.94], [0.11, 7.23, 26.19], [6.26, 0.82, 24.45], [0.09, 7.24, 23.65], [5.02, 7.19, 22.92], [0.14, 7.27, 21.11], [5.03, 7.1, 20.37], [6.19, 0.77, 21.6]], "relaxed_positions_A": [[0.93, 1.71, 7.37], [2.77, 5.54, 7.59], [0.92, 6.78, 7.75], [2.78, 0.12, 7.69], [0.93, 4.25, 8.0], [2.78, 2.72, 8.08], [0.93, 0.13, 9.02], [2.77, 6.99, 9.48], [0.93, 2.46, 9.72], [2.77, 4.33, 9.77], [0.93, 5.68, 9.92], [2.77, 0.79, 10.26], [0.92, 7.66, 11.13], [2.77, 2.74, 11.43], [0.92, 4.09, 11.62], [2.77, 6.0, 11.7], [0.92, 1.49, 12.04], [2.77, 8.34, 12.3], [0.93, 5.86, 13.09], [2.78, 4.09, 13.36], [0.93, 8.16, 13.67], [2.77, 1.54, 13.79], [0.92, 2.86, 14.0], [2.79, 6.48, 14.3], [0.93, 4.83, 15.1], [2.76, 8.49, 15.45], [0.9, 1.28, 15.65], [2.76, 3.21, 15.74], [0.94, 7.16, 15.89], [2.81, 5.49, 16.44], [0.92, 2.95, 17.32], [2.74, 1.32, 17.4], [0.94, 5.43, 17.61], [2.8, 7.28, 18.04], [0.94, -0.04, 17.61], [2.8, 3.75, 18.22], [4.62, 1.71, 7.37], [6.47, 5.54, 7.59], [4.62, 6.78, 7.75], [6.47, 0.12, 7.69], [4.62, 4.25, 8.0], [6.47, 2.72, 8.08], [4.62, 0.13, 9.02], [6.47, 6.99, 9.48], [4.62, 2.46, 9.72], [6.47, 4.33, 9.77], [4.62, 5.68, 9.92], [6.47, 0.79, 10.26], [4.62, 7.66, 11.13], [6.47, 2.74, 11.43], [4.62, 4.09, 11.62], [6.47, 6.0, 11.7], [4.62, 1.49, 12.04], [6.47, 8.34, 12.3], [4.62, 5.85, 13.08], [6.45, 4.1, 13.36], [4.62, 8.15, 13.7], [6.46, 1.52, 13.81], [4.62, 2.86, 14.04], [6.45, 6.49, 14.28], [4.62, 4.84, 15.14], [6.46, 8.47, 15.49], [4.64, 1.25, 15.68], [6.49, 3.21, 15.76], [4.57, 7.21, 16.05], [6.43, 5.49, 16.37], [4.65, 3.0, 17.18], [6.53, 1.39, 17.62], [4.61, 5.43, 17.8], [6.46, 7.35, 17.7], [4.61, 0.18, 17.83], [6.5, 3.93, 18.2], [3.8, 0.79, 31.22], [1.34, 0.79, 30.49], [2.57, 2.92, 29.7], [1.34, 0.78, 28.0], [2.57, 2.92, 27.13], [3.81, 0.78, 26.38], [2.57, 2.91, 24.64], [3.79, 0.76, 23.79], [1.36, 0.78, 23.01], [3.69, 0.66, 21.25], [1.32, 0.93, 20.42], [2.64, 3.17, 19.72], [3.8, 5.06, 31.22], [1.34, 5.06, 30.49], [2.57, 7.2, 29.7], [1.34, 5.05, 28.0], [2.57, 7.19, 27.13], [3.81, 5.05, 26.38], [2.57, 7.19, 24.64], [3.8, 5.03, 23.81], [1.34, 5.08, 23.04], [3.83, 5.01, 21.31], [1.35, 5.16, 20.41], [2.62, 7.26, 19.71], [0.11, 2.92, 31.22], [5.04, 2.92, 30.49], [6.27, 5.06, 29.7], [5.04, 2.92, 28.0], [6.27, 5.05, 27.13], [0.11, 2.92, 26.38], [6.27, 5.05, 24.64], [0.12, 2.94, 23.8], [5.03, 2.91, 23.03], [0.14, 3.02, 21.31], [4.99, 2.76, 20.43], [6.31, 4.7, 19.58], [0.11, 7.2, 31.22], [5.04, 7.2, 30.49], [6.27, 0.79, 29.7], [5.04, 7.19, 28.0], [6.27, 0.78, 27.13], [0.11, 7.19, 26.38], [6.27, 0.78, 24.64], [0.11, 7.2, 23.79], [5.03, 7.16, 23.03], [0.18, 7.23, 21.26], [5.07, 7.06, 20.41], [6.28, 0.74, 21.55]], "largest_force_eV_per_A": 0.024}, "notes_on_the_results": {"warnings": ["The joined cell has rearranged, moving an atom of H in AcH₂ by 1.9 Å, and another search could end elsewhere."]}, "run_times": ["structure search with the learned potential PET-MAD and D3 (120 atoms): 186 s on 16 vCPUs (Intel Xeon).", "r²SCAN+rVV10 relaxation of a slab in our DFT code, 3 runs (48 to 120 atoms): 127 to 3,201 s each on 16 vCPUs (AMD EPYC).", "r²SCAN+rVV10 single point of a slab in our DFT code, 3 runs (48 to 120 atoms): 89 to 2,700 s each on 16 vCPUs (AMD EPYC).", "r²SCAN+rVV10 relaxation of a slab in our DFT code, 2 runs (72 atoms): 62 to 114 s each on 16 vCPUs (AMD EPYC, Intel Xeon).", "r²SCAN+rVV10 single point of a slab in our DFT code, 2 runs (72 atoms): 47 to 70 s each on 16 vCPUs (AMD EPYC)."]}